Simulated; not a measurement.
{"formula": "C12H6Cl4", "space_group": "C2/c", "property": "effective masses", "method": {"name": "r²SCAN+rVV10 without spin–orbit coupling or phonons, as the bare bands' conductivity masses, averaged over each edge's carriers at 300 K", "program": "The DFT code and BoltzTraP2 26.3.1"}, "notes": ["A carrier's mass is the harmonic mean over directions.", "The distance to the next band is the least at one k-point, among the states within 0.1 eV of the edge.", "Values are capped at 50 mₑ. A heavier mass is only rough, and the interpolation's noise can make it far too light.", "Coordinates of k are in the reciprocal axes of the conventional cell.", "The remaining notes are on the crystal's structure and ground state.", "In a crystal of molecules, the gap in r²SCAN+rVV10 was typically 35 to 45% narrower than by G₀W₀ in our tests."], "caution": "Some of these results are doubtful; see the notes after them.", "values": {"electron_mass_mₑ": 1.9, "electron_masses_by_direction_mₑ": {"along c": 0.95, "along b": 1.8, "normal to the bc plane": "over 50"}, "electron_density_of_states_mass_mₑ": 4.0, "effective_density_of_conduction_states_at_300_K_per_cm3": 2e+20, "conduction_bottom_at": "zone-boundary point k = (0.5, 0.5, 0)", "distance_to_the_next_conduction_band_eV": 0.26, "hole_mass_mₑ": 3.4, "hole_masses_by_direction_mₑ": {"along b": 1.5, "along c": 4.8, "normal to the bc plane": "over 50"}, "hole_density_of_states_mass_mₑ": 6.0, "effective_density_of_valence_states_at_300_K_per_cm3": 3.7e+20, "valence_top_at": "zone-boundary point k = (0.5, 0.5, 0)", "distance_to_the_next_valence_band_eV": 0.0}, "structure": {"cell": {"a": 12.914, "b": 7.701, "c": 11.238, "beta": 95.98}, "sites": [["C", "8f", 0.0116, 0.2154, 0.3158], ["C", "8f", 0.0398, 0.2887, 0.9896], ["C", "8f", 0.052, 0.2218, 0.5676], ["C", "8f", 0.0601, 0.2871, 0.113], ["C", "8f", 0.104, 0.1484, 0.3746], ["C", "8f", 0.1241, 0.1513, 0.4984], ["H", "8f", 0.0672, 0.2242, 0.6642], ["H", "8f", 0.132, 0.3422, 0.1545], ["H", "8f", 0.1961, 0.0966, 0.5402], ["Cl", "8f", 0.1323, 0.3737, 0.9043], ["Cl", "8f", 0.1981, 0.0545, 0.2951]], "relaxed_in": "r²SCAN+rVV10", "starting_structure": "a measured one from the Crystallography Open Database"}, "ground_state": {"method": "r²SCAN+rVV10", "program": "dft", "energy_above_hull_meV_per_atom": 207, "magnetic_order": "none"}, "notes_on_the_results": {"notes": ["Electrons, whose edge lies at the zone-boundary point k = (0.5, 0.5, 0): 0.95 mₑ along c, 1.77 along b and 520 normal to the bc plane, with a harmonic mean of 1.85. Their density-of-states mass, with all bands and valleys, is 4.04 mₑ. At the edge's own wavevector, the next band lies 0.42 eV higher. Among the states within 0.1 eV of the edge, that vertical distance falls to about 0.26 eV.", "Holes, whose edge lies at the zone-boundary point k = (0.5, 0.5, 0): 1.50 mₑ along b, 4.80 along c and 88 normal to the bc plane, with a harmonic mean of 3.39. Their density-of-states mass, with all bands and valleys, is 6.04 mₑ. At the edge's own wavevector, the next band lies 0.17 eV lower. Among the states within 0.1 eV of the edge, that vertical distance falls to zero.", "The remaining notes are on the crystal's structure and ground state.", "Its volume ends 6% smaller than in the measured structure from which it began. The calculation leaves out thermal and zero-point expansion."], "on_the_method": {"known_error": "We have no test on crystals of molecules or on bands as narrow as its holes', whose masses depend strongly on the functional, and whose real carriers often hop as small polarons."}}, "run_times": {"this_property": ["r²SCAN+rVV10 single point with band energies, 7 runs (44 atoms, 18 k-points): from 5 s (bands at 1 k-point) to 37 s (bands at 320 k-points) on 16 vCPUs (AMD EPYC), summing to 2.4 min.", "BoltzTraP2, band interpolation and Boltzmann transport (44 atoms, 6 bands, 482 irreducible k-points): 10 s on 4 vCPUs (AMD EPYC).", "Together these used 39 vCPU-minutes."]}}